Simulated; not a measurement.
{"formula": "BaPd5", "space_group": "P6/mmm", "property": "phonon spectrum", "method": {"name": "harmonic phonons by finite displacements in r²SCAN", "program": "The DFT code for the forces and phonopy 4.13 for the interpolation, with our own scripts for the force constants and sums", "known_error": "In our tests on crystals that r²SCAN makes metals without moments, the entropy at 298 K was typically 2% from the measured one and at worst 13% too low (13 crystals), the highest optical frequency at Γ, without any longitudinal shift, typically 4% and at worst 14% (14), and the zone's boundary wasn't tested."}, "notes": ["The force constants are from frozen waves at 6 distinct wavevectors, on a superlattice that is at least 11 Å across. The softest waves were calculated again with more k-points.", "The electrons are smeared by 0.15 eV, which weakens any anomaly that comes from the Fermi surface.", "The sums over the modes are given whether or not the crystal survives to each temperature, and leave out anharmonicity, thermal expansion and the electrons' part.", "The k-points can move a metal's low modes far: in our tests a denser mesh raised one by half in one metal, and made a large imaginary one real in another.", "An instability that the Fermi surface causes between the calculated wavevectors could be missed, as could a weak one to a uniform strain.", "The Debye temperature is that of a Debye spectrum with the same mean frequency, and can lie far from the usual one, which rests on the sound waves.", "The dispersion's lines are in the reciprocal axes of the conventional cell, and run from Γ up to the wave that doubles the primitive cell. A point with * is interpolated, which is least sure for the lowest branches, and can make a real mode imaginary."], "values": {"has_imaginary_modes": false, "highest_frequency_cm-1": 243, "optical_frequencies_at_gamma_cm-1": [58, 71, 99, 99, 101, 101, 112, 112, 153, 153, 172, 172, 174, 214, 223], "frequencies_at_zone_boundary_cm-1": {"L": [24, 60, 67, 72, 83, 93, 98, 102, 104, 106, 135, 138, 144, 163, 166, 174, 204, 226], "A": [50, 50, 74, 74, 75, 77, 77, 81, 126, 126, 134, 146, 157, 157, 173, 173, 174, 243], "M": [51, 56, 63, 76, 76, 91, 95, 98, 105, 111, 115, 129, 152, 159, 174, 198, 199, 213]}, "dispersion_cm-1": {"(ζ, 0, 0)": {"ζ = 0": [0, 0, 0, 58, 71, 99, 99, 101, 101, 112, 112, 153, 153, 172, 172, 174, 214, 223], "ζ = 1/8*": [17, 20, 33, 59, 72, 94, 94, 102, 102, 115, 116, 146, 153, 170, 171, 179, 213, 222], "ζ = 1/4*": [33, 38, 61, 63, 75, 85, 86, 100, 103, 119, 122, 133, 153, 166, 172, 187, 208, 219], "ζ = 3/8*": [47, 49, 69, 70, 78, 87, 87, 98, 103, 119, 119, 127, 152, 161, 173, 195, 201, 215], "ζ = 1/2": [51, 56, 63, 76, 76, 91, 95, 98, 105, 111, 115, 129, 152, 159, 174, 198, 199, 213]}, "(ζ, ζ, 0)": {"ζ = 0": [0, 0, 0, 58, 71, 99, 99, 101, 101, 112, 112, 153, 153, 172, 172, 174, 214, 223], "ζ = 1/6*": [39, 43, 63, 69, 76, 82, 86, 100, 103, 121, 123, 128, 152, 164, 173, 190, 205, 218], "ζ = 1/4*": [50, 54, 69, 75, 76, 86, 96, 97, 104, 110, 121, 124, 152, 157, 178, 197, 199, 213], "ζ = 1/3*": [51, 64, 64, 71, 91, 91, 93, 93, 101, 109, 121, 121, 152, 155, 187, 187, 206, 206], "ζ = 1/2": [51, 56, 63, 76, 76, 91, 95, 98, 105, 111, 115, 129, 152, 159, 174, 198, 199, 213]}, "(0, 0, ζ)": {"ζ = 0": [0, 0, 0, 58, 71, 99, 99, 101, 101, 112, 112, 153, 153, 172, 172, 174, 214, 223], "ζ = 1/8*": [20, 20, 41, 64, 71, 92, 92, 97, 97, 113, 113, 156, 156, 164, 169, 169, 220, 221], "ζ = 1/4": [42, 42, 67, 72, 73, 73, 89, 92, 92, 116, 116, 148, 163, 163, 164, 164, 209, 232], "ζ = 3/8*": [56, 56, 61, 61, 74, 78, 85, 85, 122, 122, 123, 137, 159, 159, 169, 169, 191, 240], "ζ = 1/2": [50, 50, 74, 74, 75, 77, 77, 81, 126, 126, 134, 146, 157, 157, 173, 173, 174, 243]}}, "density_of_states": {"bin_width_cm-1": 20, "percent_of_modes": [0, 2, 10, 15, 17, 13, 9, 9, 13, 2, 7, 3, 0]}, "mean_frequency_cm-1": 119, "mean_frequency_by_element_cm-1": {"Ba": 86, "Pd": 126}, "debye_temperature_of_the_mean_frequency_K": 228, "widest_gap_cm-1": 0, "zero_point_energy_meV_per_atom": 22.1, "vibrational_free_energy_meV_per_atom": {"50 K": 21, "100 K": 15, "200 K": -12, "298 K": -50, "600 K": -210, "1000 K": -483}, "vibrational_entropy_J_per_K_mol_atoms": {"50 K": 6.5, "100 K": 17.3, "200 K": 32.3, "298 K": 41.8, "600 K": 58.9, "1000 K": 71.6}, "isochoric_heat_capacity_J_per_K_mol_atoms": {"50 K": 11.4, "100 K": 19.3, "200 K": 23.3, "298 K": 24.2, "600 K": 24.7, "1000 K": 24.9}, "isochoric_specific_heat_at_298_K_J_per_g_K": 0.216, "mean_on_site_force_constant_N_per_m": {"Ba": 67, "Pd": 116}, "rms_displacement_along_one_axis_at_298_K_Å": {"Ba": 0.105, "Pd": 0.095}, "rms_displacement_along_one_axis_at_0_K_Å": {"Ba": 0.04, "Pd": 0.04}, "rms_displacement_by_axis_at_298_K_Å": {"Ba": {"c": 0.121, "perpendicular to c": 0.095}, "Pd": {"c": 0.081, "perpendicular to c": 0.102}}}, "structure": {"cell": {"a": 5.547, "c": 4.354}, "sites": [["Ba", "1a", 0, 0, 0], ["Pd", "2c", "1/3", "2/3", 0], ["Pd", "3g", 0.5, 0, 0.5]], "relaxed_in": "r²SCAN", "starting_structure": "a calculated one from the Materials Project"}, "ground_state": {"method": "r²SCAN", "program": "dft", "energy_above_hull_meV_per_atom": 0, "magnetic_order": "none"}, "notes_on_the_results": {"notes": ["The zone's boundary is listed only where a wave doubles the cell. The softest mode there has 83% of its kinetic energy on Pd and 17% on Ba, and moves the atoms mostly perpendicular to c. Pd moves furthest.", "The spectrum has no gap wider than 6 cm⁻¹."]}, "run_times": {"this_property": ["r²SCAN single point, 2 runs (6 atoms): 16 s (1,200 k-points) and 28 s (3,072 k-points) on 4 vCPUs (AMD EPYC).", "r²SCAN single point, 24 runs: from 23 s (6 atoms, 1,200 k-points) to 3.2 min (12 atoms, 1,536 k-points) on 16 vCPUs (AMD EPYC), summing to 33 min.", "phonopy, phonon spectrum and thermal properties from given force constants (6 atoms): 2 s on 4 vCPUs (AMD EPYC).", "phonopy, phonon density of states from given force constants (6 atoms): 2 s on 4 vCPUs (AMD EPYC).", "phonopy, phonon dispersion from given force constants (6 atoms): 2 s on 4 vCPUs (AMD EPYC).", "Together these used 8.8 vCPU-hours."]}}